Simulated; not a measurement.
{"formula": "ThBi", "space_group": "Pm-3m", "property": "surface energy and work function", "of": {"face": "(1 1 1)", "termination": "half a plane of Th, with Bi at 1.13 Å beneath it as cut"}, "method": {"name": "r²SCAN+rVV10 on a slab", "program": "dft"}, "notes": ["The cut leaves half of one plane on each side, and a face that ends in a whole plane can have very different values.", "The cut breaks 22.4 Th–Bi (3.41 Å) and 11.2 Th–Th (3.93 Å) bonds per nm², for the two new faces together.", "The slab is bare and stoichiometric. A learned potential (PET-OMat) chose its cut and starting positions, from which r²SCAN+rVV10 relaxed it.", "The values leave out spin–orbit coupling.", "The remaining notes are on the crystal's structure and ground state.", "A real form can lie above another if it is made at high pressure or temperature. DFT can also misrank two forms, as r²SCAN puts rutile above anatase, and hcp Co above bcc.", "r²SCAN+rVV10 can give a metal moments that are too large, or that the real one lacks, and can choose the wrong order."], "caution": "Some of these results are doubtful; see the notes after them.", "values": {"surface_energy_J_per_m2": null, "work_function_eV": null}, "structure": {"cell": {"a": 3.933}, "sites": [["Th", "1a", 0, 0, 0], ["Bi", "1b", 0.5, 0.5, 0.5]], "relaxed_in": "r²SCAN+rVV10", "starting_structure": "a calculated one from the Materials Project", "slab": {"atoms": 28, "thickness_A": 15.9, "surface_cell": {"a": 5.56, "b": 9.63, "gamma": 90.0}}}, "ground_state": {"method": "r²SCAN+rVV10", "program": "dft", "energy_above_hull_meV_per_atom": 77, "magnetic_order": "ferromagnetic", "kind_of_order_is_decided_in_this_method": false}, "notes_on_the_results": {"notes": ["Those differ slightly, which adds to the error of any difference between the runs, and can by itself fail a check.", "The slab, or the cell that it's set against, may not have kept the crystal's state of spins and orbitals. So its figures are unreliable, and none is given as a value.", "The remaining notes are on the crystal's structure and ground state.", "Another structure of this formula, one built by analogy with a form of CeBi, in space group Fm-3m, lies 60 meV per atom below the crystal.", "The magnetic order is undecided, since the lowest states are too close to rank with confidence."], "on_the_method": {"known_error": "None applies, since it gives no value."}}, "run_times": {"this_property": ["The learned potential PET-OMat, first guess at the structure, which DFT may not use (2 atoms): 9 s on 4 vCPUs (AMD EPYC).", "The learned potential PET-OMat, screening and relaxations of candidate slabs, 3 runs (at most 96 atoms): from 17 s (1 face) to 30 s (8 faces) on 16 vCPUs, summing to 72 s.", "r²SCAN+rVV10 relaxation in a fixed cell, with its SCF unconverged (12 atoms, 70 k-points, spin-polarised, cell with vacuum): 11 min on 4 vCPUs (AMD EPYC 9R45).", "r²SCAN+rVV10 relaxation in a fixed cell, with its SCF unconverged (16 atoms, 50 k-points, spin-polarised, cell with vacuum, 4 steps): 22 min on 16 vCPUs (Intel Xeon).", "r²SCAN+rVV10 relaxation in a fixed cell, 3 runs (spin-polarised, cell with vacuum): from 17 min (12 atoms, 70 k-points, 5 steps) to 56 min (28 atoms, 28 k-points, 7 steps) on 16 vCPUs, summing to 1.7 h.", "r²SCAN+rVV10 relaxation in a fixed cell (16 atoms, 50 k-points, spin-polarised, cell with vacuum, 3 steps): 14 min on 32 vCPUs (Intel Xeon).", "r²SCAN+rVV10 single point (12 atoms, 140 k-points, spin-polarised, cell with vacuum): 5 s on one H100 GPU.", "r²SCAN+rVV10 single point (2 atoms, 3,360 k-points, spin-polarised): 46 s on 4 vCPUs (AMD EPYC 9R45).", "r²SCAN+rVV10 single point, 7 runs (spin-polarised): from 15 s (4 atoms, 1,700 k-points) to 10 min (28 atoms, 60 k-points, cell with vacuum) on 16 vCPUs (Intel Xeon), summing to 24 min.", "r²SCAN+rVV10 relaxation in a fixed cell, 3 runs (spin-polarised, cell with vacuum): from 77 s (16 atoms, 49 k-points, 4 steps) to 9.8 min (28 atoms, 28 k-points, 5 steps) on 16 vCPUs (Intel Xeon), summing to 20 min.", "Together these used 54 vCPU-hours and 5 s of an H100.", "These runs were for 5 cuts of its faces together."]}}